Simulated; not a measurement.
{"formula": "BaSrNb4O12", "space_group": "P4/mmm", "property": "elastic stiffness", "method": {"name": "r²SCAN, from the stresses under small strains with the atoms relaxed, at 0 K", "program": "dft", "known_error": "In our tests of r²SCAN on semiconductors and insulators without moments, the bulk modulus was typically 6% from the measured one (167 crystals), and the shear modulus 4%, mostly too high (57)."}, "notes": ["The remaining notes are on the crystal's structure and ground state.", "The gap in r²SCAN is typically 20 to 30% too narrow, by our tests."], "caution": "Some of these results are doubtful; see the notes after them.", "structure": {"cell": {"a": 5.622, "c": 7.949}, "sites": [["Ba", "1a", 0, 0, 0], ["Sr", "1d", 0.5, 0.5, 0.5], ["Nb", "4i", 0, 0.5, 0.252], ["O", "2e", 0, 0.5, 0.5], ["O", "2f", 0, 0.5, 0], ["O", "8r", 0.2518, 0.2518, 0.2546]], "relaxed_in": "r²SCAN", "starting_structure": "a calculated one from the Materials Project"}, "values": {"bulk_modulus_GPa": null, "shear_modulus_GPa": null, "young_modulus_GPa": null, "poisson_ratio": null, "elastically_stable": null, "elastic_constants_GPa": null, "density_g_per_cm3": 5.21}, "ground_state": {"method": "r²SCAN", "program": "dft", "energy_above_hull_meV_per_atom": 86, "magnetic_order": "none"}, "notes_on_the_results": {"notes": ["A strain of about 1% moves atoms by up to 0.12 Å, which gains up to 3 meV per atom, so the crystal is unstable or nearly so, and there are no reliable elastic constants.", "A linear fit to the stresses all the same gives, in GPa, C₁₁ = 287, C₁₂ = 109, C₁₃ = 87.6, C₃₃ = 435, C₄₄ = 67.7, C₆₆ = 172 (atoms relaxed under strains of about 1%, x along a and y in the plane of a and b). Hill's mean of those gives a bulk modulus of 173 GPa and a shear modulus of 102 GPa. These numbers may be far off, and don't count as results."]}, "run_times": {"this_property": ["r²SCAN relaxation in a fixed cell for the elastic constants, 4 runs (18 atoms, 72 k-points): from 11 s (4 steps) to 18 s (8 steps) on 16 vCPUs (AMD EPYC), summing to 59 s.", "r²SCAN single point for the elastic constants (18 atoms, 72 k-points): 10 s on 4 vCPUs (Intel Xeon).", "Together these used 16 vCPU-minutes."]}}